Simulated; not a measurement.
{"formula": "NiMn2N2", "space_group": "C2/m", "property": "orbital make-up of the electronic states", "method": {"name": "r²SCAN, with Löwdin's projections of the states", "program": "our DFT code", "known_error": "In our tests on 61 crystals, our DFT code and VASP agreed within 0.05 eV on a centre and 1 point on a share nine times in ten, but another choice of orbitals often changes a share by 10 to 60% of itself, and typically moves a centre by 0.1 eV, or by 0.3 for an early metal's d and 0.7 for a metal's p."}, "notes": ["Our DFT code projects the states on free atoms' orbitals, made orthogonal by Löwdin's method, and our own script averages over energy, so counts and shares are approximate.", "A shell's centre is the mean energy of the middle 80% of its filled states, over all its element's atoms, and its marks are the means around their 10% and 90% points. Its count includes its share of the bonds, so a formally empty shell has one too.", "What a shell has below the lowest energy that is counted, as in the 2s bands of N, O and F, is left out, so its count can be short.", "Energies are from the Fermi level, and states are counted down to −12 eV. A shell may have gaps between its marks, so its centre is a mean and needn't be a level. Weight in a distant band can pull a mark far out, and the centre too.", "Densities of states are of both spins, and are converged to about 5%, except beside narrow peaks and in dips. Those at the Fermi level are averaged over about 0.1 eV, so beside a steep edge they take in its tail.", "The rest of the states lies in shells that aren't named, such as most elements' outer s, or in no orbital, as between the atoms. Most metals' empty p shells aren't projected on, so their neighbours' counts and shares take in part of that weight.", "The remaining notes are on the crystal's structure and ground state.", "r²SCAN can give a metal moments that are too large, or that the real one lacks, and can choose the wrong order."], "caution": "The crystal's structure or ground state is in some doubt; see the notes after the results.", "structure": {"cell": {"a": 11.035, "b": 3.061, "c": 7.37, "beta": 118.35}, "sites": [["Ni", "4i", 0.1254, 0, 0.0969], ["Mn", "4i", 0.1358, 0, 0.4632], ["Mn", "4i", 0.3876, 0, 0.2158], ["N", "4i", 0.0193, 0, 0.8153], ["N", "4i", 0.2794, 0, 0.3587]], "relaxed_in": "r²SCAN", "starting_structure": "a calculated one from the Alexandria database"}, "values": {"filled_shells": {"Ni 3d": {"electrons_per_atom": 8.7, "centre_eV": -1.88, "lower_mark_eV": -4.9, "upper_mark_eV": -0.7}, "Mn 3d": {"electrons_per_atom": 5.4, "centre_eV": -3.13, "lower_mark_eV": -6.3, "upper_mark_eV": -1.0}, "N 2p": {"electrons_per_atom": 4.3, "centre_eV": -5.63, "lower_mark_eV": -7.2, "upper_mark_eV": -2.0}}, "states_at_the_fermi_level_per_eV_per_atom": 0.5, "mean_states_per_eV_per_atom_in_ranges_from_the_fermi_level": {"−1.5 to 0 eV": 0.89, "−0.3 to 0 eV": 0.52, "0 to 0.3 eV": 0.41, "0 to 1.5 eV": 0.43}, "shares_at_the_fermi_level_percent": {"Mn 3d": 38, "Ni 3d": 35, "N 2p": 20, "the rest": 7}, "states_at_the_fermi_level_per_eV_per_atom_of_its_element": {"Ni 3d": 0.87, "Mn 3d": 0.48, "N 2p": 0.25}}, "ground_state": {"method": "r²SCAN", "program": "our DFT code", "energy_above_hull_meV_per_atom": 178, "magnetic_order": "antiferromagnetic"}, "repeats": [{"of": "the analysis of the shells", "report": ["Our own script projected VASP's r²SCAN states of our DFT code's structure on free atoms' orbitals, made orthogonal by Löwdin's method, so counts and shares are approximate.", "Filled states per atom, of the shells that this analysis covers, with their centre, and in brackets their mean energies around the 10% and the 90% mark: Ni 3d, 8.6 electrons at −1.88 eV (−4.85 to −0.66); Mn 3d, 5.4 electrons at −3.13 eV (−6.25 to −0.99); N 2p, 4.3 electrons at −5.64 eV (−7.20 to −2.06).", "Energies are from the Fermi level, and states are counted down to −12 eV. A shell may have gaps between its marks, and a little weight in a distant band can pull either one far out."]}, {"of": "the analysis of the Fermi level", "report": ["Our own script projected VASP's r²SCAN states of our DFT code's structure on free atoms' orbitals, made orthogonal by Löwdin's method, so counts and shares are approximate.", "States at the Fermi level, per eV and per atom of each element: Ni 3d 0.871, Mn 3d 0.477 and N 2p 0.250. So the states there are 35% Ni 3d, 38% Mn 3d, 20% N 2p and 7% in other orbitals.", "All the states, of both spins, per eV and atom: 0.501 at the Fermi level. Below it they average 0.516 over 0.3 eV and 0.882 over 1.5 eV, and above it 0.414 and 0.426.", "Within 1.5 eV of the Fermi level, and averaged over about 0.1 eV, that density is highest (1.58) at −1.20 eV. It is lowest (0.30) at +0.95 eV."]}], "notes_on_the_results": {"notes": ["Within 1.5 eV of the Fermi level the density of states, per eV and atom and averaged over about 0.1 eV, is highest (1.56) at −1.20 eV. Within 1.5 eV of the Fermi level it is lowest (0.30) at +0.95 eV.", "The remaining notes are on the crystal's structure and ground state.", "The crystal lies 178 meV per atom above another structure of this formula, one from the Materials Project in space group I4/mmm."]}, "run_times": {"this_property": ["Our DFT code, r²SCAN single point with density of states (20 atoms, 576 k-points, 3,388-point k-mesh for the density of states, spin-polarised): 9.2 min on 16 vCPUs (Intel Xeon)."]}}